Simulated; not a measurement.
{"formula": "Mg8Ga2Si", "space_group": "C2/m", "property": "orbital make-up of the electronic states", "method": {"name": "r²SCAN, with Löwdin's projections of the states", "program": "our DFT code", "known_error": "In our tests on 61 crystals, our DFT code and VASP agreed within 0.05 eV on a centre and 1 point on a share nine times in ten, but another choice of orbitals often changes a share by 10 to 60% of itself, and typically moves a centre by 0.1 eV, or by 0.3 for an early metal's d and 0.7 for a metal's p."}, "notes": ["Our DFT code projects the states on free atoms' orbitals, made orthogonal by Löwdin's method, and our own script averages over energy, so counts and shares are approximate.", "A shell's centre is the mean energy of the middle 80% of its filled states, over all its element's atoms, and its marks are the means around their 10% and 90% points. Its count includes its share of the bonds, so a formally empty shell has one too.", "Energies are from the Fermi level, and states are counted down to −17 eV. A shell may have gaps between its marks, so its centre is a mean and needn't be a level. Weight in a distant band can pull a mark far out, and the centre too.", "Densities of states are of both spins, and are converged to about 5%, except beside narrow peaks and in dips. Those at the Fermi level are averaged over about 0.1 eV, so beside a steep edge they take in its tail."], "caution": "Some of these results are doubtful; see the notes after them.", "values": {"filled_shells": {"Ga 4s": {"electrons_per_atom": 1.6, "centre_eV": -6.79, "lower_mark_eV": -8.3, "upper_mark_eV": -2.9}, "Ga 4p": {"electrons_per_atom": 4.0, "centre_eV": -2.68, "lower_mark_eV": -5.0, "upper_mark_eV": -0.9}, "Si 3p": {"electrons_per_atom": 4.3, "centre_eV": -3.05, "lower_mark_eV": -5.0, "upper_mark_eV": -1.1}}, "states_at_the_fermi_level_per_eV_per_atom": 0.27, "mean_states_per_eV_per_atom_in_ranges_from_the_fermi_level": {"−1.5 to 0 eV": 0.3, "−0.3 to 0 eV": 0.24, "0 to 0.3 eV": 0.32, "0 to 1.5 eV": 0.38}, "shares_at_the_fermi_level_percent": {"Ga 4p": 15, "Si 3p": 5, "Ga 4s": 3, "the rest": 77}, "states_at_the_fermi_level_per_eV_per_atom_of_its_element": {"Ga 4s": 0.039, "Ga 4p": 0.22, "Si 3p": 0.15}}, "structure": {"cell": {"a": 16.09, "b": 4.52, "c": 6.601, "beta": 111.76}, "sites": [["Mg", "4i", 0.0929, 0, 0.4502], ["Mg", "4i", 0.1659, 0, 0.9476], ["Mg", "4i", 0.2987, 0, 0.7028], ["Mg", "4i", 0.4756, 0, 0.2173], ["Ga", "4i", 0.3238, 0, 0.315], ["Si", "2a", 0, 0, 0]], "relaxed_in": "r²SCAN", "starting_structure": "a calculated one from the Alexandria database"}, "ground_state": {"method": "r²SCAN", "program": "our DFT code", "energy_above_hull_meV_per_atom": 72, "magnetic_order": "none"}, "notes_on_the_results": {"notes": ["Within 1.5 eV of the Fermi level the density of states, per eV and atom and averaged over about 0.1 eV, is highest (0.44) at the upper end of that range. Within 1.5 eV of the Fermi level it is lowest (0.24) at −0.20 eV.", "The rest of the states lies in shells that aren't named, such as most elements' outer s, or in no orbital, as between the atoms. At the Fermi level it is so large that the named shells are a poor description. Most metals' empty p shells aren't projected on, so their neighbours' counts and shares take in part of that weight."]}, "run_times": {"this_property": ["Our DFT code, r²SCAN single point with density of states (11 atoms, 384 k-points, 2,475-point k-mesh for the density of states): 52 s on 16 vCPUs (AMD EPYC)."]}}